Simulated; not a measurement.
{"material": "amorphous Ti₀.₈Sc₀.₂O₁.₉ on InAs", "family": "amorphous insulators on silicon, germanium and other cubic channels", "design": {"channel": "InAs", "host": "Ti", "guest": "Sc", "share": 0.2, "nitrogen": 0}, "what": "one cell of amorphous Ti₀.₈Sc₀.₂O₁.₉", "formula": "Sc8Ti32O76", "method": "Quenched from the melt with the learned potential PET-MAD, which also gave the vibrations, and relaxed with its cell in r²SCAN (our DFT code). The gap with vibrations is from one snapshot, so its difference from the gap at rest is noisy. A gap is at Γ. It passes over one filled level for every 20 anions, and up to as many empty ones that are spread over fewer than ten atoms. The number of empty levels that are passed over is 1 in r²SCAN, 1 in HSE06, and in dielectric-dependent PBE0 1 at rest and 2 in the snapshot. So those four gaps may not all end on the same level. With 1 empty level passed over in each, and the same filled ones, the gaps would be 3.36, 4.55, 4.96 and 4.81 eV. Our DFT code is version 0.2.0, and VASP is version 6.6.1, in our patched build r10. PET-MAD gives forces in two ways, as the gradient of its energy and by a quicker direct prediction, which needn't agree with it. This cell was quenched with the gradient, and the glasses in the method's own check against measurements with the direct forces. The optical permittivity is from r²SCAN in VASP.", "check_against_measurements": {"summary": "This method failed its check, against internal photoemission from one group on 12 channels and photoemission from seven groups on silicon. Between channels, a change in the insulator's conduction edge over the channel's valence edge was 0.68 eV off (root mean square), where 0.5 was allowed and predicting no change gives 0.70. A change of insulator was 0.69 eV off for electrons, against 0.64, and 0.87 for holes, against 0.92. Without silica, both were about twice as far off as predicting no change. Against internal photoemission, the conduction edges of insulators other than silica lay 0.5 eV too low on silicon, on average, and 0.5 eV too high on germanium. Barriers for holes were 0.7 eV too high on average, and Al₂O₃'s and HfO₂'s on silicon 0.9 to 2.3 eV too high. Nine of the alloy channels weren't compared, SiGe among them. The channel's gap, which the barrier for electrons subtracts, is unchecked, as are the density, the permittivity and the bonds.", "properties": {}}, "caveats": ["By our own rule, a cell is partly crystallised if its cations' strongest Bragg peak is over half a perfect crystal's. Glassy ones have 0.15 to 0.4 of it, and some lie between.", "The hybrid's gaps of these glasses can miss those of real films by about 2 eV either way. Silica's is 9.9 eV against a measured 8.9 (Afanas'ev and Stesmans, 2000)."], "quench_ps": 13.8, "partly_crystallised": false, "density_g_cm3": 3.475, "optical_permittivity_zz": 4.706, "gap_ev": {"r2scan": 3.361, "hse06": 4.549, "dielectric_dependent_pbe0": 4.956, "dielectric_dependent_pbe0_with_vibrations": 4.822}, "cations": {"Sc": {"anions_around": 5.875, "median_bond_angstrom": 2.146}, "Ti": {"anions_around": 5.188, "median_bond_angstrom": 1.908}}, "largest_force_left_ev_angstrom": 0.055, "structure_from_learned_potential": {"lattice_angstrom": [[11.419, 0.0, 0.0], [0.0, 11.419, 0.0], [0.0, 0.0, 11.419]], "sites_fractional": [["O", 0.3073, 0.0868, 0.5771], ["Ti", 0.2199, 0.4957, 0.9724], ["O", 0.2987, 0.8052, 0.8654], ["Ti", 0.4625, 0.379, 0.0357], ["Ti", 0.0436, 0.8827, 0.3702], ["O", 0.6639, 0.2537, 0.8104], ["O", 0.9199, 0.038, 0.7502], ["Ti", 0.6961, 0.0281, 0.0976], ["Sc", 0.7949, 0.5642, 0.4211], ["O", 0.2587, 0.4149, 0.3096], ["O", 0.6336, 0.3581, 0.0586], ["O", 0.039, 0.9442, 0.9834], ["O", 0.644, 0.643, 0.0241], ["O", 0.2519, 0.1548, 0.2669], ["Ti", 0.2246, 0.6813, 0.2193], ["O", 0.5811, 0.0373, 0.2196], ["O", 0.8154, 0.2614, 0.6494], ["Ti", 0.8928, 0.4585, 0.166], ["O", 0.826, 0.9806, 0.9982], ["O", 0.7496, 0.4951, 0.5879], ["O", 0.1625, 0.6082, 0.8447], ["Ti", 0.8961, 0.8447, 0.9163], ["O", 0.3735, 0.6649, 0.2785], ["Ti", 0.8101, 0.1556, 0.7811], ["O", 0.9212, 0.2322, 0.4094], ["O", 0.2379, 0.6238, 0.0735], ["Ti", 0.2572, 0.9839, 0.2479], ["Sc", 0.5319, 0.8567, 0.2421], ["O", 0.4448, 0.1275, 0.7377], ["Ti", 0.0899, 0.6404, 0.5527], ["O", 0.1507, 0.9987, 0.3926], ["Sc", 0.7911, 0.6255, 0.7325], ["Ti", 0.7421, 0.3587, 0.9363], ["O", 0.0766, 0.1606, 0.61], ["O", 0.0255, 0.3859, 0.2164], ["Ti", 0.4842, 0.6887, 0.6344], ["O", 0.1569, 0.9339, 0.6965], ["O", 0.1301, 0.3207, 0.4598], ["O", 0.6858, 0.8646, 0.1352], ["O", 0.8733, 0.7507, 0.043], ["Ti", 0.3196, 0.2929, 0.2279], ["O", 0.6845, 0.046, 0.7893], ["Ti", 0.8089, 0.1977, 0.3158], ["O", 0.3092, 0.3292, 0.6402], ["Ti", 0.5027, 0.5889, 0.3531], ["O", 0.7989, 0.7308, 0.4568], ["Ti", 0.1556, 0.0574, 0.9801], ["Ti", 0.499, 0.634, 0.0907], ["O", 0.4691, 0.3102, 0.8911], ["O", 0.4536, 0.842, 0.6696], ["O", 0.1705, 0.8348, 0.2445], ["O", 0.4193, 0.5531, 0.7079], ["Ti", 0.6892, 0.3722, 0.6728], ["Ti", 0.953, 0.0076, 0.1184], ["O", 0.4458, 0.7922, 0.0785], ["O", 0.5024, 0.4919, 0.1861], ["O", 0.9762, 0.6069, 0.661], ["O", 0.603, 0.116, 0.0067], ["O", 0.4337, 0.5283, 0.9775], ["Ti", 0.4321, 0.1943, 0.5807], ["O", 0.6218, 0.6908, 0.7055], ["O", 0.1872, 0.5268, 0.4973], ["O", 0.3611, 0.2543, 0.4359], ["O", 0.7114, 0.4629, 0.8074], ["O", 0.8509, 0.2385, 0.9095], ["O", 0.7898, 0.353, 0.2322], ["O", 0.2972, 0.36, 0.0772], ["O", 0.955, 0.4779, 0.4416], ["O", 0.5037, 0.9464, 0.8796], ["Ti", 0.0278, 0.0083, 0.6397], ["Ti", 0.6201, 0.3689, 0.2404], ["Ti", 0.7441, 0.7101, 0.1285], ["O", 0.5438, 0.1089, 0.5172], ["O", 0.0151, 0.7951, 0.8186], ["O", 0.8947, 0.5814, 0.862], ["O", 0.5968, 0.6884, 0.2371], ["O", 0.0757, 0.449, 0.9629], ["O", 0.8286, 0.5949, 0.2284], ["Sc", 0.3373, 0.9766, 0.7159], ["Ti", 0.0898, 0.4498, 0.3466], ["Ti", 0.7752, 0.887, 0.4736], ["Ti", 0.6086, 0.0601, 0.3793], ["O", 0.0532, 0.7417, 0.4391], ["O", 0.7768, 0.7979, 0.8228], ["O", 0.9508, 0.9389, 0.5074], ["O", 0.1181, 0.1769, 0.8885], ["O", 0.532, 0.3385, 0.6445], ["O", 0.7674, 0.0568, 0.4001], ["O", 0.0331, 0.3828, 0.7174], ["O", 0.0778, 0.0987, 0.1276], ["O", 0.8442, 0.4455, 0.0209], ["O", 0.1095, 0.5932, 0.2765], ["O", 0.2668, 0.4005, 0.8391], ["Ti", 0.0243, 0.5216, 0.8141], ["Sc", 0.6284, 0.8726, 0.7544], ["Sc", 0.2016, 0.1572, 0.4532], ["Ti", 0.299, 0.4066, 0.4811], ["O", 0.6217, 0.8978, 0.3941], ["O", 0.2005, 0.7165, 0.6365], ["O", 0.6473, 0.2354, 0.3389], ["O", 0.287, 0.9837, 0.0866], ["O", 0.5231, 0.6828, 0.4787], ["O", 0.4743, 0.2806, 0.1934], ["O", 0.72, 0.9057, 0.6099], ["Ti", 0.4075, 0.4055, 0.7555], ["Sc", 0.9711, 0.3208, 0.5525], ["O", 0.3878, 0.9416, 0.3083], ["O", 0.2871, 0.0238, 0.8813], ["Sc", 0.1622, 0.2754, 0.7575], ["Ti", 0.165, 0.7645, 0.7844], ["Ti", 0.5597, 0.131, 0.8523], ["Ti", 0.3764, 0.9011, 0.9656], ["O", 0.9432, 0.9133, 0.2496], ["O", 0.6429, 0.4847, 0.355], ["O", 0.4289, 0.4812, 0.4503], ["O", 0.8229, 0.1113, 0.1723]]}, "structure_after_r2scan": {"lattice_angstrom": [[11.503, 0.239, -0.013], [0.239, 11.395, 0.175], [-0.013, 0.175, 11.334]], "sites_fractional": [["O", 0.3081, 0.092, 0.5788], ["Ti", 0.2227, 0.5003, 0.9693], ["O", 0.3023, 0.8058, 0.8637], ["Ti", 0.4656, 0.3828, 0.0385], ["Ti", 0.0456, 0.8869, 0.3686], ["O", 0.666, 0.2536, 0.8133], ["O", 0.9198, 0.0287, 0.7541], ["Ti", 0.693, 0.0284, 0.1005], ["Sc", 0.791, 0.563, 0.4205], ["O", 0.255, 0.4172, 0.3059], ["O", 0.6369, 0.3554, 0.0614], ["O", 0.0354, 0.9508, 0.9817], ["O", 0.6423, 0.6461, 0.0214], ["O", 0.2541, 0.1556, 0.2651], ["Ti", 0.2191, 0.6814, 0.2156], ["O", 0.5805, 0.0402, 0.2262], ["O", 0.8172, 0.2573, 0.653], ["Ti", 0.8897, 0.454, 0.166], ["O", 0.8213, 0.9817, 0.9988], ["O", 0.7539, 0.4915, 0.5876], ["O", 0.1665, 0.6067, 0.8382], ["Ti", 0.8948, 0.8476, 0.9132], ["O", 0.3683, 0.6578, 0.2731], ["Ti", 0.8083, 0.1486, 0.7862], ["O", 0.9236, 0.2248, 0.4141], ["O", 0.2317, 0.6295, 0.0687], ["Ti", 0.2557, 0.9839, 0.2485], ["Sc", 0.5349, 0.859, 0.2475], ["O", 0.4391, 0.1344, 0.7402], ["Ti", 0.0926, 0.6474, 0.5547], ["O", 0.1498, 0.0023, 0.3916], ["Sc", 0.7956, 0.6238, 0.7233], ["Ti", 0.7447, 0.3546, 0.9377], ["O", 0.0759, 0.1597, 0.6115], ["O", 0.0254, 0.3851, 0.2156], ["Ti", 0.4882, 0.6907, 0.6336], ["O", 0.16, 0.934, 0.6978], ["O", 0.1294, 0.3221, 0.4605], ["O", 0.6816, 0.8655, 0.134], ["O", 0.8708, 0.75, 0.0412], ["Ti", 0.324, 0.2926, 0.2322], ["O", 0.6806, 0.0461, 0.79], ["Ti", 0.8124, 0.1934, 0.3197], ["O", 0.3123, 0.3329, 0.6357], ["Ti", 0.4995, 0.5863, 0.3532], ["O", 0.8024, 0.7228, 0.4758], ["Ti", 0.1498, 0.0609, 0.9818], ["Ti", 0.4995, 0.6378, 0.0898], ["O", 0.4744, 0.3146, 0.8916], ["O", 0.4558, 0.8444, 0.6649], ["O", 0.1702, 0.8379, 0.2451], ["O", 0.4239, 0.5558, 0.708], ["Ti", 0.6898, 0.3701, 0.674], ["Ti", 0.9485, 0.0112, 0.1162], ["O", 0.4446, 0.7965, 0.0814], ["O", 0.506, 0.4927, 0.1854], ["O", 0.9773, 0.6101, 0.6575], ["O", 0.5918, 0.1108, 0.007], ["O", 0.4329, 0.5333, 0.9786], ["Ti", 0.4326, 0.1965, 0.5784], ["O", 0.6255, 0.6918, 0.7044], ["O", 0.1802, 0.5282, 0.4937], ["O", 0.3603, 0.2551, 0.4308], ["O", 0.7138, 0.4603, 0.8064], ["O", 0.8494, 0.2261, 0.9159], ["O", 0.7908, 0.3503, 0.2364], ["O", 0.3041, 0.3638, 0.0777], ["O", 0.948, 0.4714, 0.4352], ["O", 0.4954, 0.947, 0.8723], ["Ti", 0.0278, 0.0088, 0.6407], ["Ti", 0.6219, 0.368, 0.2434], ["Ti", 0.7421, 0.7094, 0.1245], ["O", 0.544, 0.1037, 0.5207], ["O", 0.0195, 0.794, 0.824], ["O", 0.8959, 0.5766, 0.8575], ["O", 0.5937, 0.6877, 0.2362], ["O", 0.0819, 0.4516, 0.9646], ["O", 0.8233, 0.5925, 0.2269], ["Sc", 0.3399, 0.9779, 0.7177], ["Ti", 0.0856, 0.4519, 0.3442], ["Ti", 0.7823, 0.8822, 0.4798], ["Ti", 0.6152, 0.0588, 0.384], ["O", 0.0506, 0.7411, 0.4316], ["O", 0.7807, 0.7983, 0.8193], ["O", 0.9556, 0.9363, 0.5113], ["O", 0.1127, 0.1858, 0.8917], ["O", 0.5346, 0.3365, 0.6425], ["O", 0.7733, 0.0513, 0.4037], ["O", 0.0377, 0.3832, 0.7154], ["O", 0.0724, 0.0978, 0.1302], ["O", 0.8477, 0.4373, 0.0186], ["O", 0.1035, 0.5955, 0.2705], ["O", 0.2686, 0.3981, 0.8359], ["Ti", 0.0286, 0.5197, 0.8124], ["Sc", 0.6276, 0.8724, 0.754], ["Sc", 0.2006, 0.1575, 0.4514], ["Ti", 0.2952, 0.4087, 0.4772], ["O", 0.6313, 0.8943, 0.3957], ["O", 0.202, 0.7207, 0.6339], ["O", 0.6517, 0.2327, 0.3447], ["O", 0.283, 0.9864, 0.0858], ["O", 0.5217, 0.6812, 0.4761], ["O", 0.479, 0.2828, 0.1986], ["O", 0.722, 0.9098, 0.6121], ["Ti", 0.4086, 0.406, 0.7534], ["Sc", 0.9694, 0.32, 0.5533], ["O", 0.3855, 0.9347, 0.3103], ["O", 0.2794, 0.0266, 0.8789], ["Sc", 0.1688, 0.2729, 0.7556], ["Ti", 0.1686, 0.7683, 0.7838], ["Ti", 0.5573, 0.1371, 0.851], ["Ti", 0.3729, 0.9036, 0.9639], ["O", 0.9406, 0.9148, 0.2501], ["O", 0.641, 0.481, 0.358], ["O", 0.4238, 0.4815, 0.4503], ["O", 0.8172, 0.1123, 0.1719]]}, "run_times": ["r²SCAN and HSE06 on the channel's crystal in our DFT code (8 atoms): 52 s on 16 vCPUs (AMD EPYC).", "melt and quench of the insulator on the channel with PET-MAD, 10 runs (245 atoms): 967 to 2,155 s each on 16 vCPUs (AMD EPYC).", "r²SCAN relaxation of the stack in our DFT code, 10 runs (245 atoms): 308 to 577 s each on 16 vCPUs (AMD EPYC, Intel Xeon).", "melt, quench and vibrations of the glass with PET-MAD, on its energy's gradient, 6 runs (116 atoms): 4,211 to 4,891 s each on 4 vCPUs (AMD EPYC).", "r²SCAN relaxation of the glass in our DFT code, 6 runs (116 atoms): 177 to 601 s each on 16 vCPUs (AMD EPYC, Intel Xeon).", "levels of the glass in our DFT code, once with HSE06 and twice with dielectric-dependent PBE0, 6 runs (116 atoms): 321 to 1,067 s each on 16 vCPUs (AMD EPYC, Intel Xeon)."]}